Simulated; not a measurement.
{"formula": "MgVO2", "space_group": "Fd-3m", "property": "relaxed structure and formation energy", "method": {"name": "r²SCAN+U (U = 1 eV on V)", "program": "dft", "known_error": "On oxides and halides with a U in our tests, it missed measured formation enthalpies by 0.03 eV per atom and volumes by 1% on average. Its competing phases and elements may have used one too. Put on one zero, their energies agreed within 0.13 meV per atom in nine of ten, but about one magnetic run in fifty ended in another state."}, "notes": ["A learned potential took the relaxation's first steps, and DFT finished it. No distortion of lower symmetry was looked for, except any that an order of spins or orbitals brings, so the crystal may be unstable against one.", "The hull is built from a list of measured and predicted phases of these elements, in the same method. Most of those were relaxed by a learned potential and then loosely by DFT, which in a few left the potential's cell as it was.", "The energies of the metals with a U, and of O₂, F₂ and Cl₂, each have a shift that is fitted to measured formation enthalpies.", "The formation energy is relative to hcp Mg, V's fitted energy and O₂'s fitted energy.", "Its gap is called direct or indirect in the zone of the magnetic cell, which is twice as large as the crystal's primitive cell and folds its bands.", "In our tests on oxides, the gap in r²SCAN with a U missed measured ones by 0.5 eV on average, and was about as often too wide as too narrow.", "r²SCAN+U can choose the wrong magnetic order, or give one to a crystal that really has none."], "caution": "Some of these results are doubtful; see the notes after them.", "structure": {"origin_choice": 2, "cell": {"a": 8.526}, "sites": [["Mg", "16c", 0, 0, 0], ["V", "16d", 0.5, 0.5, 0.5], ["O", "32e", 0.2459, 0.2459, 0.2459]], "relaxed_in": "r²SCAN+U (U = 1 eV on V)", "before_relaxation": {"source": "a calculated one from the Open Quantum Materials Database", "space_group": "Fd-3m", "origin_choice": 2, "cell": {"a": 8.626}, "sites": [["Mg", "16c", 0, 0, 0], ["V", "16d", 0.5, 0.5, 0.5], ["O", "32e", 0.2454, 0.2454, 0.2454]]}}, "values": {"formation_energy_eV_per_atom": -2.587, "energy_above_hull_meV_per_atom": 3, "band_gap_eV": 2.33, "gap_is_direct": false, "least_direct_gap_eV": 2.35, "density_g_per_cm3": 4.6, "volume_Å3_per_atom": 9.68, "magnetic_order": "antiferromagnetic", "kind_of_order_is_decided_in_this_method": true, "net_moment_μB_per_formula_unit": 0.0, "dimensions_of_bonding": 3, "is_polar": false, "nearest_neighbours_Å": {"Mg–O": 2.1, "V–O": 2.17}, "neighbours": {"Mg": "6 O at 2.10 Å [MgO₆ octahedron]", "V": "6 O at 2.17 Å [VO₆ octahedron]", "O": "3 Mg at 2.10 Å and 3 V at 2.17 Å"}, "shortest_distances_of_other_pairs_Å": {"Mg–Mg": 3.01, "Mg–V": 3.01, "V–V": 3.01}, "lowest_mixture_of_other_formulas": [{"formula": "MgV2O4", "space_group": "I4_1/a", "share_of_atoms": 0.583, "formation_energy_eV_per_atom": -2.7, "structure_is_from": "the Materials Project"}, {"formula": "MgO", "space_group": "Fm-3m", "share_of_atoms": 0.333, "formation_energy_eV_per_atom": -3.047, "structure_is_from": "the Materials Project"}, {"formula": "V", "share_of_atoms": 0.083}], "energy_above_that_mixture_meV_per_atom": 3}, "notes_on_the_results": {"notes": ["Through its 6 O, Mg shares edges with 6 Mg and 6 V, and corners with 6 V. Through its 6 O, V shares edges with 6 Mg and 6 V, and corners with 6 Mg.", "Another structure of this formula, one from the Materials Project in space group R3m, lies 181 meV per atom above the crystal.", "The lowest calculated mixture of competing phases rests on the fitted energy of V, with which that metal's compounds are usually off by 0.1 eV for each of its atoms, and seldom by over 0.3. Alloys and other metal-rich compounds of V are left out in r²SCAN+U, and one of them might lower the mixture.", "In its magnetic order, a distortion shifts atoms by up to 0.03 Å, which is averaged out in the structure that is given. Before that averaging, V has 6 O (2 at 2.15, 2 at 2.17 and 2 at 2.18 Å).", "Occupations of the d shells' natural orbitals, out of 1 for each spin, with U = 1 eV on V: V, majority 0.98 × 2, 0.97, 0.15 × 2 and minority 0.13 × 2, 0.07, 0.06 × 2."]}, "run_times": {"relaxation_and_ground_state": ["The learned potential PET-OMat, first guess at the structure, which DFT may not use (16 atoms): 9 s on 4 vCPUs (AMD EPYC).", "r²SCAN+U single point, 9 runs: from 6 s (16 atoms, 4×4×4 k-mesh, light settings) to 23 s (32 atoms, 32 k-points, spin-polarised, light settings) on 4 vCPUs (AMD EPYC), summing to 1.9 min.", "r²SCAN+U single point (32 atoms, 108 k-points, spin-polarised): 19 s on 16 vCPUs (AMD EPYC).", "r²SCAN+U relaxation (16 atoms, 4×4×4 k-mesh, spin-polarised, 5 steps): 15 s on 4 vCPUs (AMD EPYC).", "r²SCAN+U relaxation (32 atoms, 36 k-points, spin-polarised, 6 steps): 19 s on 16 vCPUs (AMD EPYC).", "r²SCAN+U single point with band energies, 2 runs (32 atoms, 108 k-points, spin-polarised): 27 s (bands at 22 k-points) and 41 s (bands at 64 k-points) on 16 vCPUs (AMD EPYC).", "Together these used 37 vCPU-minutes."]}}